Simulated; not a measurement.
{"formula": "Zn2GeSiN4", "space_group": "I-4", "property": "point defect", "of": {"defect": "Sb on Ge's site"}, "method": {"name": "HSE06 supercell at one k-point, with the atoms held where r²SCAN left them after a search in PBEsol, and corrected for its size", "program": "VASP 6.6.1, with our DFT code for the band gap and the permittivities, and pydefect 0.10.1 for the correction", "known_error": "Twenty donors' levels were 0.13 eV from measured ones on average, but the eight deeper than 0.1 eV were 0.3 off and the worst 1.2."}, "notes": ["Charges from +1 to −1 were calculated, in a supercell of 80 atoms whose images lie 9.6 Å apart. There, at one mean-value k-point, away from Γ, VASP relaxed ten defect structures with PBEsol, and then, with r²SCAN, the best at each charge that the defect held. A relaxation stops, often at its first step in the second functional, once it is predicted to gain under 4 meV more in the first or 8 meV in the second, and that gain is counted. One that runs out of steps may have up to 50 meV left. The size correction (after Kumagai and Oba) uses a static permittivity of 9.5 to 9.8 by axis.", "Only the nearest neighbours are listed, so longer bonds may be left out.", "The remaining notes are on the crystal's structure and ground state.", "The gap in r²SCAN is typically 20 to 30% too narrow, by our tests."], "caution": "Some of these results are doubtful; see the notes after them.", "structure": {"cell": {"a": 4.496, "c": 8.515}, "sites": [["Zn", "2a", 0, 0, 0], ["Zn", "2c", 0, 0.5, 0.25], ["Ge", "2b", 0, 0, 0.5], ["Si", "2d", 0, 0.5, 0.75], ["N", "8g", 0.2059, 0.2607, 0.6299]], "relaxed_in": "r²SCAN", "starting_structure": "a calculated one from the Open Quantum Materials Database"}, "values": {"host_band_gap_eV": 4.0, "stable_charges": null, "transition_levels": [{"charges": "+1/-1", "above_valence_band_eV": null, "below_conduction_band_eV": null}]}, "ground_state": {"method": "r²SCAN", "program": "our DFT code", "energy_above_hull_meV_per_atom": 9, "magnetic_order": "none"}, "notes_on_the_results": {"notes": ["VASP then ran HSE06 on two of the defect's structures and on the perfect cell, with the atoms held. Those are the states that were stable in r²SCAN or might become so, and the hybrid hasn't tested any other charge. The valence-band top is the perfect cell's highest level, moved by r²SCAN's step from its k-point to the true top, and the gap of 4.0 eV is HSE06's by our DFT code.", "As the Fermi level rises through the gap, the defect's charge seems to go from +1 to −1. (+1/−1) isn't settled: at a charge of 0, the search for a trapped electron found only one that has at most a quarter of its orbital on any one atom, and whose depth this method can't give. Such a carrier can still be a small polaron that one atom shares with its neighbours. By r²SCAN or r²SCAN+rVV10, with the self-interaction taken out, most that we examined had over two thirds of their orbital on seven atoms. Whatever that state's energy, the charges +1 and −1 cross 3.83 eV above the valence-band top and 0.18 eV below the conduction-band bottom, so the donor level is at least that deep. The charge of −1 may not be stable at all, since the state at a charge of 0 may lie lower.", "Counting from the valence-band top, the study from r²SCAN's energies, in the same gap, has (+1/−1) unsettled at 3.78 eV. Not all of that study's levels are settled.", "At a charge of +1, it has 4 N at 1.98 Å, where Ge had 4 N at 1.86 Å. At a charge of −1, it has 4 N at 2.11 to 2.15 Å, where Ge had 4 N at 1.86 Å, and lies 0.4 Å off the site.", "HSE06 often makes so wide a gap too narrow, by a few tenths of an eV or, in the widest, by over 2 eV, so levels may lie further from one edge or both than is given, and one just inside the true gap may be missed.", "Another form of this crystal is 4 meV per atom lower, so this one may be unstable to a distortion that this supercell can't hold."]}, "run_times": {"this_property": ["Our DFT code, r²SCAN single point (8 atoms, 5×5×5 k-mesh): 5 s on 4 vCPUs (AMD EPYC).", "Our DFT code, HSE06 single point with band energies (8 atoms, 75 k-points, bands at 3 k-points): 25 s on 16 vCPUs (AMD EPYC).", "Our DFT code, r²SCAN single point with band energies (8 atoms, 245 k-points, bands at 4 k-points): 7 s on 4 vCPUs (AMD EPYC).", "Our DFT code, r²SCAN DFPT Γ-point phonons, permittivity and Born charges with their ground state (8 atoms, 5×5×5 k-mesh, further k-points of its own for the field's response): 21 s on 16 vCPUs (Intel Xeon).", "pydefect, finite-size charge corrections, 17 runs: 2 to 5 s each on 4 vCPUs (AMD EPYC), summing to 51 s.", "Its runs, timed or not, include those on the perfect crystal, and the semilocal search for the defect's structures."]}}